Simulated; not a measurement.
{"formula": "CaAg2SiSe4", "space_group": "I222", "property": "piezoelectric response", "method": {"name": "r²SCAN+rVV10, from the Berry phases and stresses of strained cells, the Born charges and the vibrations at Γ, at 0 K, with the response to a field in r²SCAN", "program": "dft", "known_error": "In our tests of r²SCAN on three crystals like wurtzite, d₃₃ was 2 to 20% from the measured one, and a soft crystal's coefficients, or those whose electrons' and atoms' parts largely cancel, can be much further off."}, "notes": ["The coefficients are the independent ones of one domain, in Voigt's notation, with x along a and y in the plane of a and b. e is for a held strain, and d for a free crystal. Both change sign in the inverted crystal.", "The remaining notes are on the crystal's structure and ground state.", "r²SCAN+rVV10 puts Cu's and Ag's filled d levels too high, so such a compound's gap is typically 0.6 to 1.1 eV too narrow, and can close."], "structure": {"cell": {"a": 7.099, "b": 7.331, "c": 7.322}, "sites": [["Ag", "4g", 0, 0.2983, 0], ["Ca", "2b", 0.5, 0, 0], ["Si", "2c", 0, 0, 0.5], ["Se", "8k", 0.1851, 0.1773, 0.318]], "relaxed_in": "r²SCAN+rVV10", "starting_structure": "a calculated one, made by putting other elements into a structure from the Materials Project or the Crystallography Open Database and relaxing it with the learned potential PET-OMat"}, "values": {"largest_longitudinal_e_C_per_m2": 0.52, "largest_longitudinal_d_pC_per_N": 22.4, "largest_shear_d_pC_per_N": 54.4, "size_of_hydrostatic_d_pC_per_N": 0.0, "largest_longitudinal_g_mV_m_per_N": 147, "largest_thickness_coupling_k2_percent": 3.1, "largest_shear_thickness_coupling_k2_percent": 16.4, "largest_clamped_film_e31f_C_per_m2": 0.76, "largest_harvesting_figure_GPa": 4.0, "e_C_per_m2": {"e14": 0.59, "e25": 0.18, "e36": 0.59}, "d_pC_per_N": {"d14": 54.4, "d25": 13.7, "d36": 48.0}, "elastic_constants_GPa": {"C11": 95.7, "C12": 34.4, "C13": 47.6, "C22": 62.0, "C23": 31.1, "C33": 46.0, "C44": 10.8, "C55": 13.1, "C66": 12.4}}, "ground_state": {"method": "r²SCAN+rVV10", "program": "dft", "energy_above_hull_meV_per_atom": 42, "magnetic_order": "none"}, "notes_on_the_results": {"notes": ["The longitudinal e is largest in size along (x, y, z) = (0.58, 0.58, 0.58), at +0.52 C/m². Of that, +0.30 comes from the electrons with the atoms held, and +0.22 from the atoms' shifts, to which the vibration at 107 cm⁻¹ (47% Se, 40% Ca and 11% Ag, by kinetic energy) gives +0.20.", "A plate's most nearly longitudinal thickness vibration has a coupling k² of up to 3.1%, with the plate's normal along (x, y, z) = (0.49, 0.64, 0.59). Along it, the static permittivity with the cell held is 14.9, and the stiffness against stretching is 61 GPa. A shear thickness vibration's k² is up to 16.4%, with the normal along (x, y, z) = (0.71, 0.00, 0.71). Its motion is along (x, y, z) = (0.00, 1.00, 0.00), with an e of 0.59 C/m² in size and a stiffness at zero field of 11.6 GPa. The static permittivity along that normal is 17.3.", "In a film that its substrate holds in the plane, the transverse coefficient e₃₁,f, which is the charge on its faces for a stretch in the plane, is up to 0.76 C/m² in size, with the film's normal along (x, y, z) = (0.62, 0.51, 0.60). With that normal, e₃₁,f is −0.76 C/m² for a stretch along (x, y, z) = (−0.35, 0.86, −0.38), against −0.37 for one across that. Of the −0.76, −0.37 comes from the electrons with the atoms held, and −0.39 from the atoms' shifts, to which the vibration at 107 cm⁻¹ (47% Se, 40% Ca and 11% Ag, by kinetic energy) gives −0.35. The harvesting figure e₃₁,f²/ε is up to 4.0 GPa, with the normal along (x, y, z) = (0.57, 0.57, 0.60), where e₃₁,f is 0.75 C/m² in size and the film's relative permittivity is 16.0.", "In size, the largest longitudinal d is 22.4 pC/N, along (x, y, z) = (0.58, 0.58, 0.58). The largest voltage coefficient g of a plate with electrodes on its faces, which is d over the free crystal's permittivity, both along its normal, is 147 mV m/N, along (x, y, z) = (0.54, 0.65, 0.53). The largest shear coefficient of any cut is 54.4 pC/N in size, with the field along a, and the shear in the plane normal to the field. The crystal isn't polar, so an equal pressure on all sides gives no polarisation."]}, "run_times": {"this_property": ["r²SCAN+rVV10 finite-difference Γ-point phonons with their ground state (8 atoms, 108 k-points): 7 s on one H100 GPU.", "r²SCAN DFPT permittivity and Born charges with their ground state (8 atoms, 108 k-points, 500-point k-mesh for the density and further k-points of its own for the field's response): 6.2 min on 4 vCPUs (Intel Xeon Platinum 8259CL).", "r²SCAN+rVV10 single point with Berry-phase polarisation, 7 runs (8 atoms, 8×8×8 k-mesh): 29 s to 1.9 min each on 4 vCPUs, summing to 7.8 min.", "Together these used 56 vCPU-minutes and 7 s of an H100."]}}